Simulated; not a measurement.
{"defect": "a dangling bond on N, backed by two Si", "passivant": "H", "place": "3.1 Å into the amorphous Si₃N₄ from interface 1, Si(001) under Si₃N₄", "stack": "Si₃N₄ on Si(001)", "series": ["H on the dangling bonds in a stack of Si₃N₄ on Si(001)"], "model": "The clean cell has 253 atoms and is 11.5 × 11.5 Å in the plane. It repeats 19 Å of Si and 10 Å of amorphous Si₃N₄, with no vacuum. In the plane the Si has r²SCAN's lattice constant (a = 5.444 Å). The film is one small network of about 2.9 g/cm³, which stands in for the glass. 12% of its atoms are H, which its band edges and permittivity leave out. The channel's atoms with one, two and three bonds to N number 1, 6 and 2 at interface 1, and 2, 5 and 3 at interface 2. The cell has one twofold N atom and one fourfold N atom. The cell is one of 48 networks that were annealed by switching bonds under a model of springs, with 18 H atoms on chosen sorts of site. The learned potential PET-MAD relaxed the lowest, and r²SCAN chose among eight for a low energy, a clean gap, a small field in the channel and a usual density. The cell was aged until 47 anneals and pushes with PET-MAD proposed nothing that r²SCAN put 0.01 eV lower. r²SCAN then relaxed its atoms and its period. A real interface has many local structures, and this is only one.", "method": "Plane-wave PAW DFT in our DFT code, with waves that fade out about a cutoff of 510 eV and end at 561, the one k-point (¼, ¼, ¼) and 0.01 eV of Gaussian smearing. The meta-GGA r²SCAN and the screened hybrid HSE06 each relaxed all the atoms, at a fixed lattice. The learned potential PET-MAD, which knows no charge, relaxed 11 starts of the bare defect and 14 with the passivant, and proposed their forms. Rough neutral single points, and then the relaxed states' orbitals, suggested which charges could be stable with the Fermi level between about -1.4 and 2.7 eV on HSE06's scale below. No charge past ±4 was tried, nor past ±2 in a cell that differs from the clean one only by an O atom or an added H. r²SCAN relaxed the likeliest forms, and any that were built by rule, with the charge +1, 0 or −1 when bare and 0 with the passivant. In each charge that the passivated one held, it also relaxed any new form among the lowest two that another learned potential found from those forms and 32 or more distortions. HSE06 relaxed the lowest of them, and further starts. Each charge's lowest state was then solved again with a free spin and a search for lower electronic states. A charge counts only if it stays at the defect, and its periodic images are removed by this study's own solution of Komsa and Pasquarello's model for layered dielectrics. The single points are only of the charges that HSE06 holds. So small a cell can't show a shallow level. A layer's band edges are calculated apart, in the same functional on a k-mesh, and lined up by the potential at its inner atoms. They are the bulk material's, and lack a thin layer's confinement, though a monolayer's are those of the lone sheet. A crystal's have r²SCAN's shift from spin–orbit coupling, which nothing else has, and a glass's lie in the tails of its bands. No energy has vibrations or temperature.", "known_errors": "Against 10 measured activation energies of H₂'s reaction with dangling bonds and of the H's loss, with zero-point terms, HSE06 was 0.35 eV off on average (16% of their size). That missed our marks, but beat predicting no change between like cases. The others' mean misses were: HISS 0.36 eV (17%), r²SCAN 0.39 eV (18%). At the Si and Ge of a channel, its barriers counted from H₂ in the gas were on average 0.33 eV too low (21%), and its energies to free an H atom 0.48 eV too high (18%). Some of the measured barriers count from H₂ dissolved in the oxide, which could move that first error by 0.1 eV (6%) either way. Those are all in Si, SiGe, SiC or SiO₂, and no other material's, passivant's or step's energy was checked. r²SCAN's anharmonic X–H stretches were on average 2.6% from 12 measured ones, some of them on free surfaces. That failed our check, as it did no better between like cases than predicting no change. Against 10 measured levels of dangling bonds at Si and SiC under SiO₂, HSE06 was 0.58 eV off on average (28% of the gap). That failed our check, as it did no better between like cases than predicting no change. On Si its +1/0 levels were on average 0.31 eV too low (28%), and its 0/−1 levels 0.13 eV too high (12%). On SiC those of a C adatom over a second-layer C, which may not be the measured centre, were 2.01 eV too high (62%). Against 46 measured levels of main-group defects in bulk crystals, placed in the middle of such stacks' channels, HSE06 gave a value for 43, and was 0.13 eV off on average (7% of the gap). That missed our marks, but beat predicting no change between like cases. Against 24 measured levels of transition metals placed likewise, HSE06 was 0.18 eV off on average (13% of the gap). That passed our check. Against 9 measured levels in insulators, which are less surely assigned, HSE06 gave a value for 7, and was 0.54 eV off on average (8% of the insulator's calculated gap), mostly too low. That missed our marks, but beat predicting no change between like cases. Against 36 measured valence offsets at insulators, HSE06 was 0.73 eV off on average (36% of their size), mostly too low. That missed our marks, but beat predicting no change between like cases. HSE06's isotropic hyperfine couplings were a median of 22% from 9 measured ones. That missed our marks, but beat predicting no change between like cases. This stack's HSE06 barrier for holes from Si into amorphous Si₃N₄, as a mean over its interfaces, is 0.43 eV (23%) under the median of 5 laboratories' measurements. This stack's HSE06 barrier for electrons from the valence edge of Si into amorphous Si₃N₄, as a mean over its interfaces, is 0.20 eV (6%) under one laboratory's measurement. At the nitride's K centre (a dangling bond on Si with three N behind it), HSE06 had the neutral's spin on that Si, as measured, at 6 of 6 sites, and the measured negative U at 2 of 6 sites (with no value at 1). The mean of its two levels was 1.22 eV too low (27% of the gap). This is no independent check. A 4×4 k-mesh moved r²SCAN's formation energies of seven defects by up to 0.03 eV (about 1%) in a stack on Si that is 12 Å wide, and a Si vacancy's by 0.18 eV (about 5%) in one of 11 Å. The search for forms had one round unless the method says two, and it can miss a lower one, above all in a glass. After one round, a harder search put some charge over 0.1 eV lower in r²SCAN in 18 of 70 random defects, by 0.55 eV on average (19% of those formation energies) and up to 1.3. After two, a third round did so in 8 of 50 others, by 0.47 eV on average (23% of those formation energies) and up to 1.0. A state with fewer than two unpaired electrons had our DFT code's light search for lower electronic states, and its standard one lowered none of 180 such states. In 139 defects, VASP's r²SCAN levels on the same structures differed by 0.02 eV on average (0.8% of the first layer's HSE06 gap). In 73 cases drawn at random, a wider search from another seed found a passivated form over 0.1 eV lower in r²SCAN for 21, by up to 3.44 eV (74% of its binding energy). In 69 cases, VASP's r²SCAN binding energy on the same structures differed by 0.03 eV on average (0.5%).", "notes": ["The passivated site is the clean stack's own, which was built round this H.", "In each charge the search preferred forms in which the passivant stays as a cap on that atom. One with other bonds can be lower.", "The lone interstitial: In HSE06's charge +1 it brings the new bonds N139–Si178 and N215–H254.", "Bare: The defect may have further levels in its own layer's wider gap, since a charge whose orbital lies in the bands of Si can't be kept on it here.", "Bare: A level within about 1 eV of an edge of amorphous Si₃N₄ may be that of a carrier which the glass traps by itself, beside the defect.", "Bare: At a level outside the gap of Si, one of the two charges would in time give its carrier to those bands. It stays at the defect here, since this thin cell's gap is wider or its own atoms hold it.", "With the passivant: No other charge was run, as no form had an orbital at the defect that could take one in that range. This cell can't show a shallow level.", "With the passivant: The defect may have further levels in its own layer's wider gap, since a charge whose orbital lies in the bands of Si can't be kept on it here."], "conventions": "Edges, levels and orbitals count from each functional's own valence edge of Si, where that layer comes nearest to the bare defect, though a lone interstitial inside that layer counts from the edge at its own place. A built-in field makes that edge vary with depth, which moves any energy that changes the charge. A binding energy is what it takes to remove the passivant, and a reaction energy is negative where passivation gives energy off. An energy at an edge or at mid-gap has the Fermi level there in Si, and each defect in its lowest held charge. Atoms keep their numbers in the clean stack, added ones follow those, and z runs across the layers. Each near atom is at its periodic image nearest the defect, so a bond may cross the cell's edge. An IAO charge is an atom's charge in our DFT code's intrinsic atomic orbitals.", "band_edges_eV": {"HSE06": {"Si": {"valence": 0.0, "conduction": 1.13}, "amorphous Si₃N₄": {"valence": -1.44, "conduction": 3.0}}, "HISS": {"Si": {"valence": 0.0, "conduction": 1.41}, "amorphous Si₃N₄": {"valence": -1.72, "conduction": 3.56}}, "TASK": {"Si": {"valence": 0.0, "conduction": 1.0}, "amorphous Si₃N₄": {"valence": -1.34, "conduction": 3.17}}, "r²SCAN": {"Si": {"valence": 0.0, "conduction": 0.76}, "amorphous Si₃N₄": {"valence": -1.1, "conduction": 2.45}}, "G₀W₀ from HSE06, in the bulk crystal, on HSE06's scale, with no like correction to the defect's levels": {"known_error": "G₀W₀'s edges aren't shown to be better than the hybrids'. It has no vertex terms or vibrations, its gap of Si is 1.41 eV, or 26% over the 1.12 measured at room temperature, and a start from r²SCAN made seven crystals' gaps 6 to 15% narrower.", "Si": {"valence": -0.55, "conduction": 0.86}}}, "binding_energy_eV": {"against a free H atom": {"with both in charge 0": {"HSE06": 4.7, "HISS": 4.79}, "at the valence edge": {"HSE06": 4.61, "HISS": 4.79, "r²SCAN": 4.29}, "at mid-gap": {"HSE06": 4.05, "HISS": 4.22, "r²SCAN": 3.91}, "at the conduction edge": {"HSE06": 3.49, "HISS": 3.52, "r²SCAN": 3.53}}, "against interstitial H, as found at one place 4.3 Å into the amorphous Si₃N₄": {"at the valence edge, where HSE06 gives that the charge +1": {"HSE06": 1.72, "r²SCAN": 1.68}, "at mid-gap, where HSE06 gives that the charge +1": {"HSE06": 1.72, "r²SCAN": 1.68}, "at the conduction edge, where HSE06 gives that the charge +1": {"HSE06": 1.72, "r²SCAN": 1.68}}}, "reaction_energy_at_mid-gap_eV": {"exchanging atoms with H₂ molecules": {"HSE06": -1.78, "HISS": -1.96, "r²SCAN": -1.57}}, "effect on the gap of Si": {"bare, it has the charge −1 across the gap, as a fixed charge or an ionised acceptor; with the passivant, it is neutral across the gap": ["HSE06", "r²SCAN"], "bare, it has a deep level in the gap; with the passivant, it is neutral across the gap": ["HISS"]}, "lowest_held_charges_as_the_Fermi_level_rises_through_that_gap": {"bare": {"HSE06": ["−1"], "HISS": ["0", "−1"], "TASK": ["−1"], "r²SCAN": ["−1"]}, "passivated": {"HSE06": ["0"], "HISS": ["0"], "r²SCAN": ["0"]}}, "charge_transition_levels_eV": {"bare": {"+1/0": {"HSE06": -1.24, "HISS": -1.22, "TASK": -1.94}, "0/−1": {"HSE06": -0.09, "HISS": 0.13, "TASK": -0.51}}, "passivated": "No deep level was found."}, "agreement_of_the_functionals": {"spread_of_the_binding_energy_at_mid-gap": "0.31 eV, or 8% of HSE06's binding energy", "all_give_the_reaction_with_the_elements_one_sign": true, "all_give_one_effect_on_the_gap": false}, "bare_at_mid-gap_in_HSE06": [{"charge": "−1", "net_spin_moment_mu_B": 0, "atoms": [{"atom": "N143", "bonds_angstrom": {"Si166": 1.639, "Si163": 1.664}, "bond_angles_degrees": [100.9], "iao_charge": -1.19, "iao_charge_in_the_clean_stack": -1.05}], "largest_move_of_a_host_atom_angstrom": {"within 5 Å": 0.35, "beyond": 0.08}, "localised_orbitals": [{"eV": -0.53, "spin": "both", "filling": 1.0, "share_on_the_near_atoms": 0.35, "largest_shares": {"N143": 0.21, "N224": 0.03}}], "included_correction_for_periodic_images_eV": 0.11}], "passivated_in_HSE06": [{"charge": "0", "net_spin_moment_mu_B": 0, "atoms": [{"atom": "N143", "bonds_angstrom": {"H144": 1.01, "Si166": 1.702, "Si163": 1.727}, "bond_angles_degrees": [103.1, 115.4, 116.0], "iao_charge": -1.05, "iao_charge_in_the_clean_stack": -1.05}, {"atom": "H144", "bonds_angstrom": {"N143": 1.01}, "iao_charge": 0.32, "iao_charge_in_the_clean_stack": 0.32}], "distances_across_the_defect_angstrom": {"N143–H144": 1.01}, "largest_move_of_a_host_atom_angstrom": {"within 5 Å": 0.0, "beyond": 0.0}, "included_correction_for_periodic_images_eV": 0.0, "near_atoms_angstrom": {"N143": [-0.37, -0.34, 0.03], "H144": [0.37, 0.34, -0.03], "Si166": [-1.87, 0.26, 0.58], "Si163": [-0.78, -1.14, -1.44], "N234": [2.24, -0.4, -0.55], "N231": [-2.0, 1.72, -0.45], "Si193": [2.16, -1.86, 0.36], "N222": [0.5, -1.11, -2.69], "N232": [-1.93, 0.5, 2.28], "N224": [-1.05, -2.74, -0.93], "N245": [-2.14, -0.35, -2.2], "H128": [0.22, 1.23, -2.83], "Si161": [2.07, -1.38, -1.96], "N215": [1.85, -1.64, 2.07], "N230": [-3.06, -1.07, 0.18], "H150": [-0.01, 3.23, -0.59], "Si183": [-1.98, 1.39, -2.22], "Si153": [3.45, 0.7, 0.05], "N216": [3.13, 0.97, 1.79]}}], "hydrogen's_vibrations_in_r²SCAN": {"charge": "0", "stretches_with_only_that_bond's_atoms_moving_per_cm": [{"bond": "N143–H144", "length_angstrom": 1.013, "with_H": {"harmonic": 3515, "anharmonic_fundamental": 3360}, "with_D": {"harmonic": 2569, "anharmonic_fundamental": 2485}}], "harmonic_modes_of_its_H_with_all_other_atoms_held_per_cm": [654, 983, 3403], "their_zero_point_energy_eV": {"H": 0.312, "D": 0.221}}, "run_times": ["r²SCAN relaxation in our DFT code, 37 runs (252 to 254 atoms): 43 to 461 s each on 16 vCPUs (AMD EPYC, AMD EPYC 9755, Intel Xeon).", "search of the defect's forms with the learned potential PET-MAD, 4 runs (252 to 254 atoms): 205 to 314 s each on 16 vCPUs (AMD EPYC, Intel Xeon).", "r²SCAN single point with a search for lower states in our DFT code, 7 runs (252 to 254 atoms): 81 to 457 s each on 16 vCPUs (AMD EPYC, Intel Xeon, Intel Xeon 6975P-C, Intel Xeon Platinum 8259CL).", "r²SCAN rough single points on the proposed forms in our DFT code, 8 runs (252 to 254 atoms): 60 to 171 s each on 16 vCPUs (AMD EPYC, Intel Xeon).", "HSE06 relaxation in our DFT code, 10 runs (252 to 254 atoms): 264 to 1,977 s each on 16 vCPUs (AMD EPYC, Intel Xeon).", "HSE06 single point with a search for lower states in our DFT code, 8 runs (252 to 254 atoms): 389 to 2,272 s each on 32 vCPUs (AMD EPYC, Intel Xeon).", "HISS single point with a search for lower states in our DFT code, 5 runs (252 to 253 atoms): 376 to 1,891 s each on 32 vCPUs (AMD EPYC, AMD EPYC 9755, Intel Xeon).", "TASK single point with a search for lower states in our DFT code, 4 runs (252 to 253 atoms): 80 to 851 s each on 16 vCPUs (AMD EPYC, Intel Xeon).", "relaxations with a learned potential, and not DFT, 7 runs (253 to 254 atoms): 4 to 14 s each on one shared H100.", "r²SCAN displacements of hydrogen in our DFT code (253 atoms): 286 s on 16 vCPUs (AMD EPYC 9R45)."]}